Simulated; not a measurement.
{"material": "amorphous SiO₂/largely crystalline HfO₂ with an oxide layer of 75% Ac and 25% Mg", "family": "dipole layers between amorphous silica and largely crystalline hafnia", "design": {"dopant": "Mg", "codopant": "Ac", "share": 75}, "added_cations_1e14_per_cm2": {"Ac": 5.44, "Mg": 1.81}, "method": "Learned potentials made this structure. NEP89 quenched the two films, and PET-MAD relaxed them, and then, with every mass set to 25 u, melted the middle of the stack at 5000 K, held it at 3200 K for 4.5 ps, cooled it to 1400 K in 9 ps and then to 100 K, and relaxed it. r²SCAN at 500 eV (PAW, Γ point, dipole correction) then relaxed it for up to 12 steps, towards 0.12 eV/Å. Atoms tagged 0 stayed where the potentials put them, and those tagged 2 moved as one body. The undoped stacks' and crystalline oxides' values were calculated beforehand in the DFT code, with the same PAW files. A threshold shift is the vacuum step of a blank, which is the same stack with a layer of HfO₂, less this stack's.", "check_against_measurements": "This method missed its check: for six elements, differences between mean shifts were 0.32 V off, where 0.25 was allowed and predicting no change gives 0.44. That supports a large change's direction, and not its size. The other quantities are unchecked. No measured shift was compared for Ac.", "limits": "There is no silicon channel, gate metal or fixed charge, and the layer was put at the interface by hand. The potentials have no explicit long-range electrostatics. PET-MAD's energies favour large dipoles more than r²SCAN's do, so it probably exaggerates differences between layers. The slab's free faces can set its gap. The melt's height is fixed by an assumed volume for each oxide, which the added thickness mostly repeats.", "note": "This is one small glass. Its step scatters from glass to glass by 0.6 to 1.2 V, depending on the layer, so only the mean of many is a prediction. A state's shares are as the DFT code divides it among the atoms, and another division would give other shares.", "zero_of_the_shifts": "The blank only adds HfO₂ to HfO₂, which should shift nothing, yet its vacuum step lies 0.26 ± 0.05 V from that of the stack with no layer, for an unknown cause. So the zero of these shifts is unsure by about that much, and those from the blank were mostly more negative than the measured ones.", "threshold_shift_of_all_cells_V": {"mean": -0.437, "standard_error": 0.076, "cells": 127, "mean_from_the_stack_with_no_layer": -0.168}, "r2SCAN": {"vacuum_step_hafnia_less_silica_eV": -0.696, "slab_gap_eV": 4.332, "highest_filled_state_shares": {"Si": 0.0, "O": 0.95, "Hf": 0.05, "Ac": 0.0, "Mg": 0.0}, "lowest_empty_state_shares": {"Si": 0.01, "O": 0.44, "Hf": 0.53, "Ac": 0.02, "Mg": 0.0}, "threshold_shift_V": -1.279, "largest_force_left_eV_per_angstrom": 0.076, "dopants": {"Ac": {"effective_coordination_number": 6.31, "oxygen_bond_angstrom": 2.561, "share_of_its_oxygens_on_Si": 0.59, "share_of_its_oxygens_on_Hf": 0.62}, "Mg": {"effective_coordination_number": 3.97, "oxygen_bond_angstrom": 1.976, "share_of_its_oxygens_on_Si": 1.0, "share_of_its_oxygens_on_Hf": 0.0}}, "Si_O_Si_bridges": 38, "oxygens_on_one_Si": 20, "O_O_bonds": 0}, "structure_from_the_learned_potentials": {"cell_angstrom": [10.5, 10.5, 30.0], "elements": "Si Si O O O Si O Si Si O O Si O O Si O O O O O O Si O O Si Si Si Si O O O Si O O O O Si O Si O O O O O Si O O O Si O O Si O Si O O Si O O O Si O Si O O O O O Si O Si O O O O Hf O Hf O Hf O O Hf O Hf Hf O O Hf O O O Hf O Hf O Hf O O O Hf O Hf O Hf Hf O Hf O O O O O O O O O O O O Hf O O O O Hf Hf O O Hf O O O Hf Hf Hf O Hf O O Hf O O O O Ac Mg Ac O O O O O O Mg O Ac O Ac Ac O O Ac", "tags": "0110110001000111101101101011110110011101111111001001001110100000110001002121111122221222211212122111112211122121112121212212121212222122211122111111111111111111111", "positions_angstrom": [[5.265, 9.789, 6.465], [7.537, 5.77, 9.497], [3.896, 8.028, 18.217], [4.364, 3.748, 6.869], [8.586, 5.23, 10.624], [4.418, 7.469, 16.786], [2.082, 4.79, 7.52], [4.171, 7.804, 8.478], [0.012, 1.104, 7.192], [2.874, 1.891, 12.678], [4.382, 6.175, 8.197], [0.307, 8.926, 6.2], [2.952, 1.602, 7.674], [7.234, 1.24, 15.487], [9.098, 9.173, 11.36], [0.824, 6.665, 14.096], [7.124, 6.183, 12.724], [5.263, 8.869, 7.842], [9.892, 2.894, 11.067], [7.63, 8.713, 11.904], [6.665, 4.502, 8.99], [3.746, 8.14, 11.611], [1.846, 2.977, 9.431], [0.81, 10.486, 6.303], [0.878, 0.126, 16.19], [8.231, 9.89, 6.437], [4.02, 10.356, 16.225], [6.653, 7.426, 11.802], [5.591, 6.344, 16.653], [4.05, 0.96, 15.042], [0.596, 0.721, 8.69], [8.081, 5.646, 13.898], [2.441, 10.306, 16.828], [3.448, 6.298, 5.829], [4.139, 8.991, 5.538], [10.175, 8.623, 12.446], [3.508, 0.607, 11.772], [7.387, 2.341, 10.517], [2.056, 1.378, 9.008], [3.095, 9.544, 12.144], [9.411, 8.313, 10.004], [9.104, 0.279, 11.068], [6.607, 6.864, 10.274], [9.493, 4.94, 13.402], [10.0, 4.452, 10.574], [5.075, 0.78, 11.932], [1.498, 8.148, 5.409], [10.365, 4.466, 8.996], [0.327, 5.168, 14.397], [6.758, 9.815, 5.778], [2.825, 8.132, 7.62], [6.14, 3.232, 9.92], [8.307, 6.558, 8.289], [2.994, 7.885, 6.012], [3.962, 8.19, 10.005], [2.842, 0.763, 10.261], [8.681, 1.833, 11.392], [8.932, 0.849, 6.828], [10.357, 1.034, 16.986], [9.318, 9.075, 5.511], [3.603, 5.219, 7.09], [0.397, 2.699, 7.081], [4.455, 2.186, 7.476], [5.073, 0.924, 6.639], [5.208, 3.73, 11.157], [0.696, 5.259, 11.294], [5.297, 2.321, 8.875], [10.45, 8.149, 7.618], [1.056, 3.74, 8.19], [3.206, 6.431, 16.258], [9.045, 8.014, 8.448], [8.076, 9.159, 7.87], [2.05, 5.682, 24.531], [8.327, 1.935, 12.956], [9.046, 5.682, 24.528], [8.922, 8.415, 19.231], [4.165, 3.836, 14.532], [4.214, 4.594, 16.406], [0.22, 4.181, 18.94], [7.425, 0.46, 20.508], [9.039, 2.873, 24.587], [2.045, 0.432, 24.537], [0.297, 1.724, 24.165], [0.301, 0.47, 22.582], [8.939, 3.273, 19.348], [9.053, 9.561, 23.068], [9.051, 0.433, 24.539], [0.296, 3.196, 22.779], [3.798, 6.972, 24.164], [5.619, 3.334, 17.198], [7.336, 7.328, 18.754], [5.548, 8.122, 24.591], [7.064, 6.21, 20.516], [5.544, 0.432, 24.524], [3.679, 6.068, 20.477], [7.306, 0.465, 22.581], [2.049, 4.31, 23.06], [8.997, 7.075, 20.774], [2.09, 4.435, 20.791], [1.414, 3.989, 13.957], [5.419, 3.556, 19.243], [5.776, 9.935, 20.877], [9.044, 4.307, 23.062], [7.284, 5.718, 22.581], [0.158, 5.812, 20.391], [6.894, 1.286, 17.383], [9.099, 4.495, 20.961], [5.541, 4.312, 23.064], [2.05, 2.874, 24.588], [0.334, 9.149, 15.795], [2.048, 8.124, 24.59], [0.199, 9.378, 18.874], [1.941, 9.703, 20.975], [1.458, 1.564, 19.45], [7.303, 8.442, 22.779], [9.232, 1.656, 20.39], [5.543, 5.68, 24.542], [8.992, 9.674, 20.904], [3.786, 0.463, 22.576], [9.979, 6.751, 18.484], [5.549, 9.553, 23.06], [5.541, 2.872, 24.588], [1.889, 6.89, 19.981], [3.799, 8.438, 22.771], [7.727, 10.26, 18.553], [3.793, 1.723, 24.157], [2.174, 3.32, 19.002], [3.795, 3.186, 22.763], [5.306, 7.143, 20.58], [7.297, 6.971, 24.166], [0.301, 8.442, 22.769], [0.303, 5.719, 22.576], [7.291, 3.192, 22.769], [0.348, 0.237, 20.388], [0.301, 6.976, 24.159], [2.05, 9.56, 23.062], [3.802, 5.715, 22.58], [2.603, 2.435, 14.718], [1.144, 1.074, 14.862], [8.498, 6.935, 14.829], [7.294, 1.726, 24.16], [9.053, 8.122, 24.591], [7.373, 4.473, 14.77], [5.44, 4.625, 20.933], [2.794, 6.875, 11.908], [3.809, 10.307, 19.716], [0.87, 7.062, 12.128], [1.45, 7.646, 17.551], [6.748, 2.049, 19.464], [7.3, 4.67, 19.149], [5.012, 0.374, 17.412], [8.337, 2.852, 17.438], [10.3, 4.828, 15.881], [2.639, 3.29, 16.743], [9.995, 8.141, 14.367], [3.912, 2.318, 19.51], [7.991, 5.699, 16.98], [4.452, 8.82, 15.826], [9.379, 2.457, 15.239], [2.92, 4.344, 11.711], [3.821, 4.891, 18.687], [5.192, 7.876, 12.289], [5.987, 2.254, 13.514]]}, "structure_after_r2SCAN": {"cell_angstrom": [10.5, 10.5, 30.0], "elements": "Si Si O O O Si O Si Si O O Si O O Si O O O O O O Si O O Si Si Si Si O O O Si O O O O Si O Si O O O O O Si O O O Si O O Si O Si O O Si O O O Si O Si O O O O O Si O Si O O O O Hf O Hf O Hf O O Hf O Hf Hf O O Hf O O O Hf O Hf O Hf O O O Hf O Hf O Hf Hf O Hf O O O O O O O O O O O O Hf O O O O Hf Hf O O Hf O O O Hf Hf Hf O Hf O O Hf O O O O Ac Mg Ac O O O O O O Mg O Ac O Ac Ac O O Ac", "tags": "0110110001000111101101101011110110011101111111001001001110100000110001002121111122221222211212122111112211122121112121212212121212222122211122111111111111111111111", "positions_angstrom": [[5.265, 9.789, 6.465], [7.523, 5.779, 9.488], [3.425, 7.739, 18.028], [4.364, 3.748, 6.869], [8.578, 5.249, 10.605], [4.008, 7.198, 16.616], [2.082, 4.79, 7.52], [4.171, 7.804, 8.478], [0.012, 1.104, 7.192], [2.742, 1.746, 12.587], [4.382, 6.175, 8.197], [0.307, 8.926, 6.2], [2.952, 1.602, 7.674], [6.99, 0.95, 15.39], [9.045, 9.139, 11.362], [0.576, 6.477, 14.069], [6.939, 6.086, 12.608], [5.263, 8.869, 7.842], [9.818, 2.855, 11.031], [7.58, 8.66, 11.908], [6.665, 4.502, 8.99], [3.668, 8.094, 11.608], [1.847, 2.967, 9.43], [0.81, 10.486, 6.303], [0.598, -0.122, 16.106], [8.231, 9.89, 6.437], [3.714, 10.082, 16.105], [6.568, 7.405, 11.756], [5.187, 6.073, 16.546], [3.755, 0.706, 14.941], [0.596, 0.721, 8.69], [7.828, 5.474, 13.8], [2.147, 10.044, 16.72], [3.448, 6.298, 5.829], [4.139, 8.991, 5.538], [10.093, 8.558, 12.452], [3.416, 0.498, 11.706], [7.349, 2.299, 10.46], [2.056, 1.378, 9.008], [2.949, 9.467, 12.106], [9.383, 8.305, 10.0], [9.053, 0.24, 11.06], [6.564, 6.89, 10.208], [9.243, 4.788, 13.296], [9.969, 4.42, 10.578], [4.984, 0.621, 11.846], [1.498, 8.148, 5.409], [10.365, 4.466, 8.996], [0.056, 4.971, 14.316], [6.758, 9.815, 5.778], [2.825, 8.132, 7.62], [6.12, 3.234, 9.925], [8.307, 6.558, 8.289], [2.994, 7.885, 6.012], [3.912, 8.142, 10.002], [2.823, 0.652, 10.184], [8.61, 1.796, 11.368], [8.932, 0.849, 6.828], [10.132, 0.814, 16.942], [9.318, 9.075, 5.511], [3.603, 5.219, 7.09], [0.397, 2.699, 7.081], [4.455, 2.186, 7.476], [5.073, 0.924, 6.639], [5.174, 3.682, 11.16], [0.653, 5.201, 11.34], [5.297, 2.321, 8.875], [10.45, 8.149, 7.618], [1.056, 3.74, 8.19], [2.821, 6.153, 16.06], [9.045, 8.014, 8.448], [8.076, 9.159, 7.87], [1.602, 5.324, 24.415], [8.197, 1.859, 12.915], [8.598, 5.324, 24.411], [8.491, 8.073, 19.133], [3.841, 3.638, 14.418], [3.83, 4.338, 16.318], [-0.198, 3.825, 18.859], [6.988, 0.113, 20.385], [8.591, 2.515, 24.471], [1.597, 0.074, 24.421], [-0.151, 1.366, 24.049], [-0.147, 0.112, 22.465], [8.518, 2.924, 19.277], [8.605, 9.203, 22.951], [8.603, 0.075, 24.422], [-0.152, 2.838, 22.662], [3.35, 6.614, 24.047], [5.274, 3.095, 17.059], [6.878, 7.021, 18.685], [5.1, 7.764, 24.474], [6.61, 5.884, 20.406], [5.096, 0.073, 24.407], [3.226, 5.684, 20.362], [6.858, 0.107, 22.464], [1.601, 3.951, 22.943], [8.561, 6.734, 20.69], [1.688, 4.058, 20.688], [1.092, 3.737, 13.916], [5.016, 3.225, 19.096], [5.345, 9.597, 20.771], [8.596, 3.949, 22.945], [6.836, 5.36, 22.465], [-0.289, 5.475, 20.268], [6.583, 0.968, 17.26], [8.665, 4.15, 20.868], [5.093, 3.954, 22.947], [1.602, 2.516, 24.472], [0.0, 8.92, 15.732], [1.6, 7.766, 24.473], [-0.244, 9.03, 18.754], [1.49, 9.346, 20.874], [1.064, 1.216, 19.4], [6.855, 8.084, 22.662], [8.807, 1.296, 20.298], [5.095, 5.322, 24.425], [8.545, 9.317, 20.802], [3.338, 0.105, 22.46], [9.513, 6.392, 18.391], [5.101, 9.195, 22.944], [5.093, 2.514, 24.472], [1.441, 6.507, 19.85], [3.351, 8.08, 22.654], [7.358, 9.933, 18.439], [3.345, 1.364, 24.041], [1.76, 2.955, 18.881], [3.347, 2.828, 22.646], [4.833, 6.783, 20.468], [6.849, 6.613, 24.049], [-0.147, 8.084, 22.652], [-0.145, 5.361, 22.46], [6.843, 2.834, 22.652], [-0.086, -0.124, 20.263], [-0.147, 6.618, 24.043], [1.602, 9.202, 22.945], [3.354, 5.357, 22.463], [2.315, 2.159, 14.606], [0.85, 0.806, 14.75], [8.211, 6.725, 14.784], [6.846, 1.368, 24.043], [8.605, 7.764, 24.474], [7.078, 4.276, 14.598], [4.993, 4.262, 20.814], [2.738, 6.827, 11.94], [3.362, 9.962, 19.574], [0.815, 7.009, 12.164], [0.989, 7.262, 17.367], [6.357, 1.729, 19.352], [6.889, 4.352, 19.062], [4.705, 0.074, 17.298], [7.982, 2.566, 17.354], [9.997, 4.667, 15.802], [2.282, 2.984, 16.619], [9.691, 7.939, 14.295], [3.513, 1.983, 19.341], [7.571, 5.372, 16.884], [4.128, 8.551, 15.666], [9.177, 2.264, 15.198], [2.897, 4.304, 11.871], [3.403, 4.557, 18.561], [5.127, 7.891, 12.266], [5.808, 2.072, 13.489]]}, "run_times": ["melt and quench of 2 cells with the learned potential PET-MAD, 64 runs (163 atoms): 2,132 to 4,833 s each on 4 vCPUs (AMD EPYC, Intel Xeon).", "r²SCAN relaxation, 127 runs (163 atoms): 269 to 2,180 s each on 16 vCPUs (AMD EPYC, Intel Xeon).", "HSE06 single point, 4 runs (163 atoms): 701 to 1,604 s each on 16 vCPUs (AMD EPYC, Intel Xeon)."]}